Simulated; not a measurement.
{"formula": "NdFeO3", "space_group": "Pnma", "property": "the gap and the moments in a hybrid functional", "method": {"name": "a hybrid functional, starting from the crystal as relaxed in r²SCAN+U (U = 2.5 eV on Fe)", "program": "dft", "settings": {"hybrid": "B3LYP"}, "run_in": "B3LYP", "as_run": ["The DFT code calculated the crystal as relaxed in r²SCAN+U, with no atom moved and in its magnetic order, in B3LYP, which has 20% exact exchange at every range, with parameters fitted to molecules."], "in_general": "Bands and any moments are made self-consistent in the hybrid from the ground state's magnetic order, with atoms held and without spin–orbit coupling. The less a crystal screens, the more exact exchange it needs. In our tests against 125 nonmagnetic solids' measured gaps, HSE06 was mostly nearer where PBE0 gave under 5 eV, which averaged 0.5 too wide. PBE0 was nearer above. Beyond 6.5 eV both fell short. The DFT code gives the levels and the moments, and our own scripts find the band edges among them.", "caveats": ["The 4f electrons of Nd are held in the core, so these bands lack their levels, some of which may really lie inside a gap.", "Our PAW files hold the 4f electrons of Nd in the core, as those of a trivalent ion, so its 4f moments and levels are left out unless a method treats that shell by name."]}, "notes": ["The DFT code calculated the crystal as relaxed in r²SCAN+U, with no atom moved and in its magnetic order, in B3LYP, which has 20% exact exchange at every range, with parameters fitted to molecules.", "The 4f electrons of Nd are held in the core, so these bands lack their levels, some of which may really lie inside a gap."], "structure": {"cell": {"a": 5.62, "b": 7.786, "c": 5.458}, "sites": [["Nd", "4c", 0.0526, 0.25, 0.4872], ["Fe", "4a", 0, 0, 0], ["O", "4c", 0.4758, 0.25, 0.5879], ["O", "8d", 0.2065, 0.5468, 0.7064]], "relaxed_in": "r²SCAN+U (U = 2.5 eV on Fe)", "starting_structure": "a measured one from the Crystallography Open Database"}, "values": {"band_gap_by_B3LYP_in_eV": 3.55}, "notes_on_the_results": {"notes": ["Band gap (B3LYP): 3.55 eV, direct, at the zone-boundary point k = (0, 0.5, 0.5). r²SCAN+U's own gap is 2.69 eV, and direct. Here k is in the reciprocal axes of the conventional cell.", "Moments in B3LYP: Fe 3.91 (3.93 before) μB, with a net moment of 0.00 μB per formula unit."]}, "run_times": {"this_calculation": ["B3LYP single point with band energies (20 atoms, 36 k-points, bands at 7 k-points, spin-polarised): 5.1 min on 16 vCPUs (AMD EPYC)."]}}